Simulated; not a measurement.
{"formula": "(NH3OH)2SiF6·2H2O", "space_group": "C2/c", "property": "orbital make-up of the electronic states", "method": {"name": "r²SCAN+rVV10, with Löwdin's projections of the states", "program": "our DFT code", "known_error": "In our tests on 61 crystals, our DFT code and VASP agreed within 0.05 eV on a centre and 1 point on a share nine times in ten, but another choice of orbitals often changes a share by 10 to 60% of itself, and typically moves a centre by 0.1 eV, or by 0.3 for an early metal's d and 0.7 for a metal's p."}, "notes": ["Our DFT code projects the states on free atoms' orbitals, made orthogonal by Löwdin's method, and our own script averages over energy, so counts and shares are approximate.", "A shell's centre is the mean energy of the middle 80% of its filled states, over all its element's atoms, and its marks are the means around their 10% and 90% points. Its count includes its share of the bonds, so a formally empty shell has one too.", "What a shell has below the lowest energy that is counted, as in the 2s bands of N, O and F, is left out, so its count can be short.", "Energies are from the valence-band top, and states are counted down to −12 eV. A shell may have gaps between its marks, so its centre is a mean and needn't be a level. Weight in a distant band can pull a mark far out, and the centre too.", "The shares of the highest filled and the lowest empty state are means over any states that are degenerate with them. Those within 0.3 eV can differ, since a flatter band nearby can outweigh that state.", "The rest of the states lies in shells that aren't named, such as most elements' outer s, or in no orbital, as between the atoms.", "The remaining notes are on the crystal's structure and ground state.", "In a crystal of molecules, the gap in r²SCAN+rVV10 was typically 35 to 45% narrower than by G₀W₀ in our tests."], "values": {"filled_shells": {"N 2p": {"electrons_per_atom": 3.6, "centre_eV": -6.68, "lower_mark_eV": -7.9, "upper_mark_eV": -2.7}, "H 1s": {"electrons_per_atom": 0.4, "centre_eV": -6.34, "lower_mark_eV": -7.9, "upper_mark_eV": -2.4}, "Si 3p": {"electrons_per_atom": 0.6, "centre_eV": -4.79, "lower_mark_eV": -5.4, "upper_mark_eV": -3.7}, "O 2p": {"electrons_per_atom": 4.8, "centre_eV": -2.85, "lower_mark_eV": -7.1, "upper_mark_eV": -0.2}, "F 2p": {"electrons_per_atom": 5.7, "centre_eV": -2.69, "lower_mark_eV": -5.3, "upper_mark_eV": -1.1}}, "shares_within_0.3_eV_of_the_valence_band_top_percent": {"O 2p": 86, "N 2p": 5, "F 2p": 4, "H 1s": 4, "the rest": 2}, "shares_within_0.3_eV_of_the_conduction_band_bottom_percent": {"H 1s": 34, "N 2p": 18, "O 2p": 11, "F 2p": 1, "Si 3p": 1, "the rest": 34}, "shares_of_the_highest_filled_state_percent": {"O 2p": 87, "N 2p": 6, "H 1s": 4, "F 2p": 1, "the rest": 2}, "shares_of_the_lowest_empty_state_percent": {"H 1s": 52, "N 2p": 6, "O 2p": 2, "F 2p": 1, "the rest": 39}}, "structure": {"cell": {"a": 13.166, "b": 7.239, "c": 10.266, "beta": 128.81}, "sites": [["N", "8f", 0.2437, 0.0787, 0.1999], ["H", "8f", 0.0608, 0.2784, 0.4192], ["H", "8f", 0.0583, 0.4968, 0.421], ["H", "8f", 0.1441, 0.0657, 0.1248], ["H", "8f", 0.1801, 0.4115, 0.3685], ["H", "8f", 0.2179, 0.389, 0.6783], ["H", "8f", 0.231, 0.3191, 0.845], ["Si", "4e", 0, 0.8856, 0.25], ["O", "8f", 0.1148, 0.389, 0.458], ["O", "8f", 0.2004, 0.4081, 0.2891], ["F", "8f", 0.0054, 0.0526, 0.3713], ["F", "8f", 0.0043, 0.2778, 0.8718], ["F", "8f", 0.1643, 0.1152, 0.874]], "relaxed_in": "r²SCAN+rVV10", "starting_structure": "a measured one from the Crystallography Open Database"}, "ground_state": {"method": "r²SCAN+rVV10", "program": "our DFT code", "energy_above_hull_meV_per_atom": 135, "magnetic_order": "none"}, "notes_on_the_results": {"notes": ["The remaining notes are on the crystal's structure and ground state.", "Its volume ends 6% smaller than in the measured structure from which it began. The calculation leaves out thermal and zero-point expansion."]}, "run_times": {"this_property": ["Our DFT code, r²SCAN+rVV10 single point with density of states (50 atoms, 5×5×5 k-mesh, 10×10×10 k-mesh for the density of states): 2.7 min on 16 vCPUs (Intel Xeon)."]}}